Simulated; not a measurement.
{"formula": "RhF3", "space_group": "R-3c", "property": "point defect", "of": {"defect": "S on F's site"}, "method": {"name": "r²SCAN supercell at one k-point, searched from several starting structures in PBEsol, relaxed in VASP, given its energies by single points in our DFT code, corrected for its size, and set against HSE06's band edges", "program": "VASP 6.6.1 for the supercells' structures, with our DFT code for their energies, our DFT code for the band edges and the permittivity, our DFT code for the search for higher spins, and pydefect 0.10.1 for the correction", "known_error": "Twenty-four acceptors' levels were 0.26 eV from measured ones on average, and mostly too deep; formation energies were 0.5 eV off for Schottky and Frenkel pairs, nearly all in halides, and a like calculation of neutral oxygen vacancies was 0.8 eV off. All those tests but the oxygen vacancies' had VASP's energies for the supercells, and not our DFT code's. For those energies the cells weren't relaxed again in our DFT code, which would usually change the energies only slightly. A capture's relaxation and emission peak are more sensitive to that."}, "notes": ["Charges from +1 to −1 were calculated, in a supercell of 64 atoms whose images lie 9.8 Å apart. There, at one mean-value k-point, away from Γ, VASP relaxed nine defect structures with PBEsol, and then, with r²SCAN, the best at each charge that the defect held. A relaxation stops, often at its first step in the second functional, once it is predicted to gain under 4 meV more in the first or 8 meV in the second, and that gain is counted. One that runs out of steps may have up to 50 meV left. The size correction (after Kumagai and Oba) uses a static permittivity of 6.4 to 7.3 by axis.", "F₂ is taken as no richer than at 1000 K and 1 bar, and all else is at 0 K.", "The remaining notes are on the crystal's structure and ground state.", "In our tests on compounds of Rh, Ir, Pd, Pt or Au with oxygen or a halogen, the gap in r²SCAN was typically 30 to 50% narrower than HSE06's, which may itself be too wide."], "caution": "Some of these results are doubtful; see the notes after them.", "values": {"host_band_gap_eV": 3.15, "stable_charges": null, "transition_levels": [{"charges": "+1/0", "above_valence_band_eV": null, "below_conduction_band_eV": null}, {"charges": "0/-1", "above_valence_band_eV": 2.88, "below_conduction_band_eV": 0.27}], "formation_energy_with_fermi_level_at_valence_band_top_eV": {"+1": null, "0": 1.24, "-1": 4.11}, "formation_energy_with_fermi_level_in_mid_gap_eV": 1.24, "growth_for_these_energies": {"favours_the_defect": "most", "chemical_potentials_from_elements_at_0_K_eV": {"S": -0.66, "F": -2.12}, "in_equilibrium_with": ["solid SF₆ from the Materials Project", "solid RhSF (structure by analogy)"]}, "unpaired_electrons": {"+1": null, "0": 1, "-1": null}, "capture_of_a_carrier": {"charge_before": -1, "captures": "hole", "zero_phonon_line_eV": 2.88, "relaxation_energy_eV": 0.13, "mean_phonon_energy_meV": null, "huang_rhys_factor": null, "classical_barrier_to_nonradiative_capture_eV": null, "emission_peak_if_radiative_eV": 2.75, "emission_width_at_300_K_eV": 0.19}}, "structure": {"cell": {"a": 4.884, "c": 13.603}, "sites": [["Rh", "6b", 0, 0, 0], ["F", "18e", 0.3344, 0, 0.25]], "relaxed_in": "r²SCAN", "starting_structure": "a measured one from the Crystallography Open Database"}, "ground_state": {"method": "r²SCAN", "program": "our DFT code", "energy_above_hull_meV_per_atom": 0, "magnetic_order": "none"}, "notes_on_the_results": {"notes": ["Aligned by the mean electrostatic potential, HSE06's valence-band top lies 1.29 eV below r²SCAN's, and its conduction-band bottom 0.55 eV above r²SCAN's, whose gap is 1.31 eV with the supercell's settings. Unless it is said below, a deep level stays put while those edges move, so its depth changes by that edge's shift.", "The formation energies and levels are from single points in our DFT code with r²SCAN, at the same k-point, on the structures that VASP relaxed: the perfect cell's and the defect's at charges of +1, 0 and −1. The elements' energies are our DFT code's too, as the chemical potentials are. The structures, the spins, the orbitals that decide which states count and the relaxation that follows a capture are VASP's. So are r²SCAN's own gap and band edges above.", "At a charge of −1, it has 2 Rh at 2.16 Å and 2 F at 2.63 Å, where F had 2 Rh at 1.98 Å and 1 F at 2.83 Å, and lies 0.3 Å off the site. At a charge of 0, with one unpaired electron and 51% of the atoms' spin on one S, it has 2 Rh at 2.13 Å, where F had 2 Rh at 1.98 Å, and lies 0.3 Å off the site. At a charge of +1, it has 2 Rh at 2.09 Å, where F had 2 Rh at 1.98 Å.", "Where a closed shell's last filled and first empty orbitals lay close in energy and were at least partly localised, our DFT code relaxed it in r²SCAN both without spin and as a triplet. For the charge of +1, where they lay 0.25 eV apart, the triplet puts a hole into the valence band, and so isn't counted as a state of the defect; its total energy is 0.28 eV higher than the closed shell's. For the charge of −1, where they lay 0.13 eV apart, the triplet lies 0.50 eV higher than the closed shell once the spread carriers have moved with the band edges (0.05 eV lower before). So the spin at −1 is unsure in r²SCAN. No state with opposed spins and no net moment was sought.", "At a charge of −1 the defect can capture a hole from the valence-band top, which frees 2.88 eV. The atoms then move, by 0.7 amu^½ Å in mass-weighted distance, and give 0.13 eV to phonons, so the emission peaks at 2.75 eV. Of that relaxation, 0.06 eV is the correction for the cell's size, mostly for the ions' polarisation beyond it. The motion and its forces are only those within the cell. They relax too little within the cell for the phonons' energy to be told from noise, but by a classical estimate the band is 0.19 eV wide at half its height at 300 K. As it came, that energy is 44 meV, for a Huang–Rhys factor of 2.9, which is only for information. The two states' parabolas cross 15.1 eV up, which is the classical barrier to capture without light. Any error in HSE06's gap passes into these energies. With so little relaxation the barrier can't be told from noise either. In our tests in GaN, this method's emission peaks were 0.15 to 0.9 eV too low.", "Not every starting structure settled in the search for a distortion that traps a hole at a charge of −1, so a lower state at a charge of 0 may have been missed.", "This method gives each carrier all of its band edge's move from r²SCAN to HSE06, or none of it, though a carrier may really take a part. Carriers that several atoms near the defect share are given none, which may leave the calculated state too low at a charge of +1. So the energy at a charge of +1 turns on that, and isn't settled. That leaves the list of stable charges and the level (+1/0) unsettled.", "These numbers aren't settled, and are only for information. Counted from the valence-band top, the runs put the level (+1/0) at 1.18 eV.", "The level (0/−1) lies inside r²SCAN's own conduction band, and would leave the gap if it moved with that edge to HSE06's. Only the nearest neighbours are listed, so longer bonds may be left out. In such a compound of Rh, HSE06's gap may be too wide as well as too narrow, and the levels' depths err with it. The edges' error also passes into the formation energies of charged states, and of those with a shallow or localised carrier.", "With two or more holes, this defect may have a lower structure than the search found, since the atoms around it can then bond or move in more ways than were tried. So the values that this is likeliest to change aren't given, and the others are for the structures that were found."]}, "run_times": {"this_property": ["Our DFT code, r²SCAN single point, 5 runs: from 7 s (8 atoms, 100 k-points) to 67 s (64 atoms, 1 k-point, spin-polarised) on 4 vCPUs, summing to 2.9 min.", "Our DFT code, HSE06 single point with band energies (8 atoms, 196 k-points, bands at 3 k-points): 42 s on 16 vCPUs (AMD EPYC).", "Our DFT code, r²SCAN single point with band energies (8 atoms, 6×6×6 k-mesh, bands at 4 k-points): 7 s on 4 vCPUs (AMD EPYC).", "Our DFT code, r²SCAN DFPT Γ-point phonons, permittivity and Born charges with their ground state (8 atoms, 196 k-points, further k-points of its own for the field's response): 19 s on 16 vCPUs (AMD EPYC).", "pydefect, finite-size charge corrections, 11 runs: 2 to 4 s each on 4 vCPUs (Intel Xeon), summing to 25 s.", "Our DFT code, r²SCAN relaxation of a supercell's atoms, to compare its spins, 4 runs (64 atoms, 1 k-point): from 30 s (3 steps) to 2.4 min (spin-polarised, 5 steps) on 4 vCPUs (AMD EPYC), summing to 5.5 min.", "Its runs, timed or not, include those on the perfect crystal, and any on an element, but not those behind its hull of competing phases."]}}